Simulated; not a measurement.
{"formula": "Nb3WFe8", "space_group": "P3m1", "property": "orbital make-up of the electronic states", "method": {"name": "r²SCAN, with Löwdin's projections of the states", "program": "our DFT code", "known_error": "In our tests on 61 crystals, our DFT code and VASP agreed within 0.05 eV on a centre and 1 point on a share nine times in ten, but another choice of orbitals often changes a share by 10 to 60% of itself, and typically moves a centre by 0.1 eV, or by 0.3 for an early metal's d and 0.7 for a metal's p."}, "notes": ["Our DFT code projects the states on free atoms' orbitals, made orthogonal by Löwdin's method, and our own script averages over energy, so counts and shares are approximate.", "A shell's centre is the mean energy of the middle 80% of its filled states, over all its element's atoms, and its marks are the means around their 10% and 90% points. Its count includes its share of the bonds, so a formally empty shell has one too.", "Energies are from the Fermi level, and states are counted down to −12 eV, or −17 for Nb 4d and W 5d. A shell may have gaps between its marks, so its centre is a mean and needn't be a level. Weight in a distant band can pull a mark far out, and the centre too.", "Densities of states are of both spins, and are converged to about 5%, except beside narrow peaks and in dips. Those at the Fermi level are averaged over about 0.1 eV, so beside a steep edge they take in its tail.", "The rest of the states lies in shells that aren't named, such as most elements' outer s, or in no orbital, as between the atoms. Most metals' empty p shells aren't projected on, so their neighbours' counts and shares take in part of that weight.", "These states are calculated without spin–orbit coupling, which would split W 5d.", "The remaining notes are on the crystal's structure and ground state.", "r²SCAN puts the magnetic metals Cr, Fe and Co too low in energy beside many of their compounds, so one that has been made can seem unstable, most of all where that element is among its competing phases.", "r²SCAN can give a metal moments that are too large, or that the real one lacks, and can choose the wrong order."], "values": {"filled_shells": {"Nb 4d": {"electrons_per_atom": 4.4, "centre_eV": -2.39, "lower_mark_eV": -4.7, "upper_mark_eV": -0.5}, "W 5d": {"electrons_per_atom": 5.1, "centre_eV": -2.21, "lower_mark_eV": -4.6, "upper_mark_eV": -0.4}, "Fe 3d": {"electrons_per_atom": 6.7, "centre_eV": -2.69, "lower_mark_eV": -4.6, "upper_mark_eV": -1.0}}, "states_at_the_fermi_level_per_eV_per_atom": 0.8, "mean_states_per_eV_per_atom_in_ranges_from_the_fermi_level": {"−1.5 to 0 eV": 1.14, "−0.3 to 0 eV": 0.79, "0 to 0.3 eV": 0.92, "0 to 1.5 eV": 0.88}, "shares_at_the_fermi_level_percent": {"Fe 3d": 44, "Nb 4d": 38, "W 5d": 8, "the rest": 10}, "states_at_the_fermi_level_per_eV_per_atom_of_its_element": {"Nb 4d": 1.2, "W 5d": 0.76, "Fe 3d": 0.53}}, "structure": {"cell": {"a": 4.865, "c": 7.917}, "sites": [["Nb", "1a", 0, 0, 0], ["Nb", "1a", 0, 0, 0.3888], ["Nb", "1b", "1/3", "2/3", 0.5142], ["W", "1b", "1/3", "2/3", 0.8894], ["Fe", "1c", "2/3", "1/3", 0.4465], ["Fe", "1c", "2/3", "1/3", 0.947], ["Fe", "3d", 0.4973, 0.5027, 0.1967], ["Fe", "3d", 0.8355, 0.1645, 0.6979]], "relaxed_in": "r²SCAN", "starting_structure": "a calculated one from the Alexandria database"}, "ground_state": {"method": "r²SCAN", "program": "our DFT code", "energy_above_hull_meV_per_atom": 44, "magnetic_order": "ferromagnetic"}, "notes_on_the_results": {"notes": ["Within 1.5 eV of the Fermi level the density of states, per eV and atom and averaged over about 0.1 eV, is highest (1.93) at −1.45 eV. Within 1.5 eV of the Fermi level it is lowest (0.52) at +1.35 eV."]}, "run_times": {"this_property": ["Our DFT code, r²SCAN single point with density of states (12 atoms, 405 k-points, 2,304-point k-mesh for the density of states, spin-polarised): 3.7 min on 16 vCPUs (Intel Xeon)."]}}